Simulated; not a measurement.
{"title": "B₂H₆(g) → BH₃* + BH₃(g), at the two atoms of one dimer (bare Ge and bare Ge) on otherwise H-covered Si(001)-2×1, with its top layer of Ge", "sort": "dissociative adsorption", "process": "epitaxy on Si from the vapour, or its doping, pretreatment or contamination", "equation": "B₂H₆(g) → BH₃* + BH₃(g)", "surface": "H-covered Si(001)-2×1, with its top layer of Ge: rows of dimers, eight to a cell. Each dangling bond bears H, except at the reacting site. The site is the two atoms of one dimer (Ge and Ge), which are bare. What it costs to uncover a site isn't counted. In the equation, * marks a group on the surface.", "molecules": ["diborane"], "series": [{"series": "dissociative adsorption, as the top layers change (reaction: B₂H₆(g) → BH₃* + BH₃(g); crystal: Si; face: (001)-2×1; cover of the other sites: H; site: the two atoms of one dimer)", "what_changes": "the top layers", "here": "with its top layer of Ge, at the two atoms of one dimer (bare Ge and bare Ge)"}], "method": {"slab": "The slab has 7 atomic layers, and was built at the bulk's r²SCAN+rVV10 lattice constants. Its lowest two layers are held, as is the underside's ending of H. The top's reconstruction and cover were chosen, and weren't tested against others. For this record DFT relaxed all but the 64 held atoms of the slab's 158 (Ge₁₆Si₉₆H₄₆), in a periodic cell of 15.37 by 15.37 Å at 90° (2.36 nm²) that is 27.5 Å high.", "dft": "Plane-wave PAW DFT in our DFT code, with a cutoff of 510 eV (around which the plane waves fade out), the single k-point (0.25, 0.25), Gaussian smearing of 0.02 eV and a dipole correction. Each gas is one molecule in a box, at the same cutoff. Structures were converged on r²SCAN+rVV10's own forces, to 0.03 eV/Å unless a doubt says otherwise, by our optimiser, in which a learned potential only chooses the next point. Each energy is then a single point with a search for lower electronic states, magnetic ones included. The values in HSE06-D3(BJ), rev-vdW-DF2, RPBE and ωB97M-V are such single points on r²SCAN+rVV10's structures, and not those methods' own minima or saddles. RPBE has no dispersion term, so can put a state that dispersion binds, as it does a large adsorbed molecule, far too high.", "search": "Paths were searched with the potential PET-MAD (PET-MAD-S 1.6, learned from r²SCAN without spin), with D3(BJ) added. From 2 choices of reacting atoms it relaxed 330 poses with the bonds half made, tried to climb from 55 of them to saddles, and drove the bonds from 30 other starts, and found 20 paths, repeats included. 3 of the lowest paths were then tried in DFT. The record gives one that runs downhill from the gas if there is one, and otherwise the lowest, preferring those without side reactions. Each saddle has a negative curvature in DFT, and was followed down on both sides. A lower path, or another reaction altogether, may exist. Any barrier between the gas and the path's start wasn't searched for in DFT.", "clusters": "A value “on a cluster” is the slab's in ωB97M-V, plus the named method's less ωB97M-V's on H18B2Ge2Si7, which is cut from each structure around the reacting atoms, with H on its 12 cut bonds. A gas is its own cluster. Those runs are our DFT code's, all-electron and scalar-relativistic, with the functionals in x2c-TZVPPall with added diffuse functions, and with no counterpoise correction. CCSD(T) is on restricted Hartree–Fock orbitals, with a frozen core and frozen natural orbitals, in x2c-TZVPPall, and MP2 adds the step to x2c-QZVPPall with diffuse functions, without extrapolating. Whatever the cluster leaves out, such as most of a molecule's binding by dispersion, stays the hybrid's. As a test of the cut, the change from r²SCAN+rVV10 to ωB97M-V in the reaction energy differs by 0.05 eV between cluster and slab, or 10% of that value.", "zero_point_terms": "They are harmonic, from the vibrations of 12 atoms at and around the reacting bonds, with all the others held. Each is for r²SCAN+rVV10's own states, and needn't suit a method whose value is between others.", "warnings": "The optimiser's points go through the program's interface for dynamics, which can warn of a trajectory's energy whenever the search jumps to an unrelated structure. A real change of electronic state at a given structure shows against its single point, and is then listed as a doubt."}, "known_errors": ["This sort of step missed our check against measurements. Against 3 measured activation energies of hydrides' and HCl's sticking on Si(001) and Ge(001), with zero-point terms added and the lowest of our mechanisms for each, r²SCAN+rVV10 was off by 0.33 eV on average (98% of their mean size), and too low in each. On the same structures the error was 0.26 eV (77%) in HSE06-D3(BJ), 0.21 eV (62%) in rev-vdW-DF2, 0.19 eV (57%) in RPBE. An apparent activation energy of sticking is only a rough measure of the saddle's energy from the gas.", "In 94 random steps of this kind, a second search with two to four times the tries found a path more than 0.1 eV lower, or one with no barrier, in 6, where barriers averaged 1.0 eV. Six slower ones hadn't ended, and neither search can find a mechanism that wasn't among its routes.", "On our structures, mostly of non-metals, VASP's single points repeated 133 of r²SCAN+rVV10's barriers to 0.008 eV on average (1% of their mean size), and 159 reaction energies to 0.012 eV (1%). A finer k-mesh moved such values by under 0.01 eV on average (under 1%), and by 0.17 eV at most.", "Energies are electronic ones, extrapolated to no smearing, with no zero-point, thermal or entropy terms and no spin–orbit coupling. They hold for this slab and coverage, and the slab's size wasn't varied for this case."], "reacting_bonds": {"site_and_mechanism": "one BH₃ stays on a surface Ge atom", "bonds_to_form": ["B159–Ge11"], "bonds_to_break": ["B159–B160", "B159–H161", "B160–H162"], "bonds_free_to_break_or_stay": ["B159–H163"]}, "outcome": "One saddle was found on the path. After that the atoms had to be dragged into the product's bonding, and fell out of it when they were let go, so the path's end is no minimum. The path's end lies 0.32 eV above the saddle, so the whole step needs more than its barrier. The path's largest rise is from the adsorbed complex to the products apart.", "values": [{"quantity": "barrier, for a part of the step", "definition": "The energy of the saddle less that of the adsorbed complex. The path itself starts 0.04 eV above the latter, and no barrier between those two was calculated.", "eV": {"r²SCAN+rVV10": 0.44, "CCSD(T) on a cluster": 0.6, "HSE06-D3(BJ)": 0.49, "rev-vdW-DF2": 0.54, "RPBE": 0.46, "ωB97M-V": 0.66}, "agreement": "The slab's 4 methods with dispersion span 0.22 eV, or 50% of r²SCAN+rVV10's value.", "zero_point_term_to_add_eV": {"r²SCAN+rVV10": -0.08}}, {"quantity": "saddle's energy from the gas, for a part of the step", "definition": "The energy of the saddle less that of the reactants apart. It's negative where the saddle lies below the gas's level.", "eV": {"r²SCAN+rVV10": 0.1, "CCSD(T) on a cluster": 0.24, "HSE06-D3(BJ)": 0.07, "rev-vdW-DF2": 0.21, "RPBE": 0.65, "ωB97M-V": 0.23}, "agreement": "The slab's 4 methods with dispersion agree on the sign, and span 0.16 eV. RPBE, without dispersion, has the same sign as r²SCAN+rVV10.", "zero_point_term_to_add_eV": {"r²SCAN+rVV10": -0.05}}, {"quantity": "largest rise", "definition": "Each method's own largest rise from one state to a later one, between the reactants and the products, among the states that it calculated. In r²SCAN+rVV10 it's from the adsorbed complex to the products apart.", "eV": {"r²SCAN+rVV10": 0.86, "CCSD(T) on a cluster": 0.71, "HSE06-D3(BJ)": 0.97, "rev-vdW-DF2": 1.03, "RPBE": 0.94, "ωB97M-V": 0.82}, "agreement": "The slab's 4 methods with dispersion span 0.21 eV, or 24% of r²SCAN+rVV10's value.", "zero_point_term_to_add_eV": {"r²SCAN+rVV10": -0.22}}, {"quantity": "adsorption energy", "definition": "The energy of the adsorbed complex less that of the reactants apart. It's negative where the gas binds, before it reacts. Only places near the reacting sites were searched.", "eV": {"r²SCAN+rVV10": -0.34, "CCSD(T) on a cluster": -0.37, "HSE06-D3(BJ)": -0.43, "rev-vdW-DF2": -0.33, "RPBE": 0.19, "ωB97M-V": -0.43}, "agreement": "The slab's 4 methods with dispersion agree on the sign, and span 0.10 eV, or 29% of r²SCAN+rVV10's value. RPBE, without dispersion, has the opposite sign to r²SCAN+rVV10.", "zero_point_term_to_add_eV": {"r²SCAN+rVV10": 0.02}}, {"quantity": "reaction energy", "definition": "The energy of the products apart less that of the reactants apart. It's negative where the step releases energy. The surface after was relaxed from this path's end, and may not be in its lowest form.", "eV": {"r²SCAN+rVV10": 0.52, "CCSD(T) on a cluster": 0.34, "HSE06-D3(BJ)": 0.55, "rev-vdW-DF2": 0.7, "RPBE": 0.94, "ωB97M-V": 0.4}, "agreement": "The slab's 4 methods with dispersion agree on the sign, and span 0.30 eV, or 58% of r²SCAN+rVV10's value. RPBE, without dispersion, has the same sign as r²SCAN+rVV10.", "zero_point_term_to_add_eV": {"r²SCAN+rVV10": -0.2}}], "notes": ["Where two minima follow each other on the path, the saddle between them wasn't located. They can differ in conformation or in bonding.", "A separate search over sites and conformers found no product of this equation alone that lies more than 0.05 eV below this path's.", "No rate is given, since the barrier or the vibrations that were calculated don't support one.", "HSE06-D3(BJ)'s values are less sure, since the program warned of the adsorbed complex (dispersion reference change)."], "states": {"about": "All of these are r²SCAN+rVV10's, unless a key names another method. An atom's number is its place in the cell, and a bonded neighbour is any atom within about 1.3 times the sum of the covalent radii, which at a saddle can be a mere contact. Energies count from the surface before the step, with any arriving gas far away. An imaginary wavenumber is from DFT's curvature along a direction that the optimiser's model gave, so its size is a lower limit. Stiff vibrations are the harmonic ones above 1300 cm⁻¹, of the atoms around the reacting bonds alone. Bader's charges are left out where their basins were doubtful, and on a slab with covalent bonds between like atoms, where their signs can mislead. Löwdin's are on another scale, and are too positive by the electrons that their orbitals miss, as their mean shows. A slab's gap and edges are those of the whole thin slab at its k-points, surface states and underside included, so they aren't the material's own. Those points omit Γ, so they can overstate even the slab's gap, and serve only to compare states. Where a molecule has no bound empty level, its LUMO is a state of its box. The dipole is the whole cell's, and is positive where its positive end is on top.", "in_order": [{"state": "the surface before the step", "is": "a minimum", "bonded_neighbours_Å": {"Ge11": "Si27 2.45, Si23 2.45, Ge12 2.48"}, "loewdin_charges_e": {"Ge11": -0.16, "mean of all atoms": 0.04}, "gap_eV": {"r²SCAN+rVV10": 1.22, "HSE06-D3(BJ)": 1.65}, "band_edges_from_the_vacuum_eV": {"r²SCAN+rVV10": {"highest_filled": -5.27, "lowest_empty": -4.05}, "HSE06-D3(BJ)": {"highest_filled": -5.47, "lowest_empty": -3.81}}, "dipole_e_Å": 0.19}, {"state": "the arriving gas", "is": "a molecule of B₂H₆", "lengths_Å": {"B159–B160": 1.75, "B159–H161": 1.31, "B160–H162": 1.31, "B159–H163": 1.19}, "stiff_vibrations_per_cm": [1711, 1884, 2027, 2189, 2600, 2614, 2691, 2706], "bonded_neighbours_Å": {"B159": "H163 1.19, H164 1.19, H162 1.31, H161 1.31, B160 1.75", "B160": "H166 1.19, H165 1.19, H161 1.31, H162 1.31, B159 1.75", "H161": "B160 1.31, B159 1.31", "H162": "B159 1.31, B160 1.31"}, "loewdin_charges_e": {"B159": -0.15, "B160": -0.15, "H161": 0.21, "H162": 0.21, "mean of all atoms": 0.05}, "homo_lumo_gap_eV": {"r²SCAN+rVV10": 6.54, "HSE06-D3(BJ)": 7.48}}, {"state": "the adsorbed complex", "is": "a minimum off the path, the lowest that was found with the gas whole, which may lie at another site", "energy_eV": -0.34, "lengths_Å": {"B159–B160": 1.74, "B159–H161": 1.3, "B160–H162": 1.33, "B159–H163": 1.18, "H164–Ge12": 2.11, "B159–Ge12": 3.08}, "stiff_vibrations_per_cm": [1663, 1835, 2058, 2175, 2394, 2611, 2683, 2711], "bonded_neighbours_Å": {"Ge12": "Si24 2.38, Si28 2.38, Ge11 2.51", "B159": "H163 1.18, H164 1.21, H161 1.30, H162 1.30, B160 1.74", "B160": "H165 1.19, H166 1.19, H162 1.33, H161 1.33, B159 1.74", "H161": "B159 1.30, B160 1.33", "H162": "B159 1.30, B160 1.33", "H163": "B159 1.18", "H164": "B159 1.21"}, "loewdin_charges_e": {"Ge12": 0.2, "B159": -0.13, "B160": -0.15, "H161": 0.21, "H162": 0.23, "H163": 0.1, "H164": 0.04, "mean of all atoms": 0.04}, "gap_eV": {"r²SCAN+rVV10": 1.51, "HSE06-D3(BJ)": 1.95}, "dipole_e_Å": 0.37}, {"state": "the path's start", "is": "a minimum", "energy_eV": -0.3, "lengths_Å": {"B159–Ge11": 3.7, "B159–B160": 1.74, "B159–H161": 1.32, "B160–H162": 1.33, "B159–H163": 1.22}}, {"state": "the saddle", "is": "a saddle", "energy_eV": 0.1, "lengths_Å": {"B159–Ge11": 2.53, "B159–B160": 1.88, "B159–H161": 1.76, "B160–H162": 1.34, "B159–H163": 1.28}, "angles_deg": {"B160–B159–Ge11": 124, "H161–B159–Ge11": 163, "H163–B159–Ge11": 106}, "imaginary_wavenumber_per_cm": 342, "stiff_vibrations_per_cm": [1357, 1750, 1937, 2084, 2424, 2568, 2641, 2681], "bonded_neighbours_Å": {"Ge11": "Si23 2.41, Si27 2.42, Ge12 2.50, B159 2.53", "B159": "H164 1.18, H163 1.28, H162 1.28, B160 1.88, Ge12 2.43, Ge11 2.53", "B160": "H165 1.19, H166 1.19, H161 1.22, H162 1.34, B159 1.88", "H161": "B160 1.22", "H162": "B159 1.28, B160 1.34"}, "loewdin_charges_e": {"Ge11": -0.1, "B159": -0.16, "B160": -0.36, "H161": 0.15, "H162": 0.21, "mean of all atoms": 0.04}, "gap_eV": {"r²SCAN+rVV10": 1.87, "HSE06-D3(BJ)": 2.29}, "dipole_e_Å": -0.05, "other_bonds_since_the_reactants": "Ge12–B159 and Ge12–H163 formed"}, {"state": "intermediate 1", "is": "a minimum", "energy_eV": -0.09, "lengths_Å": {"B159–Ge11": 2.13, "B159–B160": 2.16, "B159–H161": 2.45, "B160–H162": 1.39, "B159–H163": 1.37}, "other_bonds_since_the_reactants": "Ge12–B159 and Ge12–H163 formed"}, {"state": "the path's end", "is": "no minimum, but the point to which the atoms were dragged", "energy_eV": 0.41, "lengths_Å": {"B159–Ge11": 2.13, "B159–B160": 3.71, "B159–H161": 3.78, "B160–H162": 2.85, "B159–H163": 1.4}, "other_bonds_since_the_reactants": "Ge12–B159 and Ge12–H163 formed"}, {"state": "the surface after the step", "is": "a minimum", "lengths_Å": {"B159–Ge11": 2.12, "B159–H163": 1.4}, "stiff_vibrations_per_cm": [1341, 1581, 2531, 2640], "bonded_neighbours_Å": {"Ge11": "B159 2.12, Si23 2.38, Si27 2.38, Ge12 2.51", "B159": "H162 1.20, H164 1.20, H163 1.40, Ge11 2.12, Ge12 2.33", "H162": "B159 1.20"}, "loewdin_charges_e": {"Ge11": 0.05, "B159": -0.43, "H162": 0.08, "mean of all atoms": 0.04}, "gap_eV": {"r²SCAN+rVV10": 1.95, "HSE06-D3(BJ)": 2.38}, "band_edges_from_the_vacuum_eV": {"r²SCAN+rVV10": {"highest_filled": -5.35, "lowest_empty": -3.4}, "HSE06-D3(BJ)": {"highest_filled": -5.55, "lowest_empty": -3.17}}, "dipole_e_Å": 0.12, "other_bonds_since_the_reactants": "Ge12–B159 and Ge12–H163 formed"}, {"state": "the leaving gas", "is": "a molecule of BH₃", "stiff_vibrations_per_cm": [2563, 2691, 2692], "bonded_neighbours_Å": {"B160": "H166 1.19, H165 1.19, H161 1.19", "H161": "B160 1.19"}, "loewdin_charges_e": {"B160": 0.02, "H161": 0.06, "mean of all atoms": 0.05}, "homo_lumo_gap_eV": {"r²SCAN+rVV10": 6.27, "HSE06-D3(BJ)": 7.17}}]}, "structures": {"about": "Positions in Å of the reacting groups and the atoms that hold them, with the vacuum along +z. The slab is periodic in its plane, so two bonded atoms may be printed a cell apart. The minima and saddles are r²SCAN+rVV10's.", "the path's start": "Ge11 8.10 7.69 15.41; Ge12 10.52 7.69 14.71; Si23 7.79 5.86 13.81; Si27 7.79 9.51 13.81; B159 11.11 7.44 17.55; B160 11.12 8.67 18.79; H161 11.99 7.73 18.48; H162 10.21 8.33 17.87; H163 11.64 7.75 16.50; H164 10.69 6.35 17.71; H165 11.57 9.73 18.52; H166 10.66 8.41 19.85", "the saddle": "Ge11 8.14 7.68 15.26; Ge12 10.57 7.69 14.70; Si23 7.79 5.80 13.78; Si27 7.80 9.57 13.79; B159 9.93 7.51 17.04; B160 10.14 8.73 18.44; H161 10.90 7.77 18.48; H162 9.33 8.59 17.39; H163 11.05 7.63 16.44; H164 9.62 6.40 17.31; H165 10.69 9.76 18.17; H166 9.32 8.69 19.31", "the surface after the step": "Ge11 8.20 7.69 15.13; Ge12 10.67 7.69 14.76; Si23 7.80 5.77 13.78; Si27 7.80 9.60 13.78; B159 9.53 7.68 16.78; H162 9.50 8.73 17.36; H163 10.89 7.69 16.43; H164 9.50 6.63 17.35"}, "run_times": ["relaxations with the learned potential PET-MAD and D3(BJ) (158 atoms): 25 s on 8 vCPUs (Intel Xeon).", "search for the step's paths with the learned potential PET-MAD and D3(BJ), 2 runs (166 atoms): 3,780 to 10,255 s each on 16 vCPUs (AMD EPYC, Intel Xeon).", "r²SCAN+rVV10 relaxation in our DFT code, with the learned potential PET-MAD choosing the steps, 19 runs (158 to 166 atoms): 53 to 231 s each on 16 vCPUs (AMD EPYC, Intel Xeon).", "r²SCAN+rVV10 single point in our DFT code, with a search for lower electronic states, 23 runs (158 to 166 atoms): 87 to 303 s each on 16 vCPUs (AMD EPYC, Intel Xeon).", "r²SCAN+rVV10 relaxation of a molecule in our DFT code, with the learned potential PET-MAD choosing the steps, 3 runs (4 to 8 atoms): 18 to 25 s each on 8 vCPUs (AMD EPYC).", "r²SCAN+rVV10 single point of a molecule in our DFT code, with a search for lower electronic states, 3 runs (4 to 8 atoms): 19 to 31 s each on 8 vCPUs (AMD EPYC).", "r²SCAN+rVV10 search for saddles and their ends in our DFT code, with the learned potential PET-MAD choosing the steps, 2 runs (166 atoms): 6,889 to 7,428 s each on 16 vCPUs (AMD EPYC).", "search for the lowest product with the learned potential PET-MAD and D3(BJ) (166 atoms): 361 s on 16 vCPUs (Intel Xeon).", "rev-vdW-DF2 single point of a molecule in our DFT code, with a search for lower electronic states, 3 runs (4 to 8 atoms): 9 to 23 s each on 8 vCPUs (AMD EPYC).", "RPBE single point of a molecule in our DFT code, with a search for lower electronic states, 3 runs (4 to 8 atoms): 6 to 11 s each on 8 vCPUs (AMD EPYC).", "HSE06-D3(BJ) single point of a molecule in our DFT code, with a search for lower electronic states, 3 runs (4 to 8 atoms): 11 to 17 s each on 8 vCPUs (AMD EPYC).", "ωB97M-V single point of a molecule in our DFT code, with a search for lower electronic states, 3 runs (4 to 8 atoms): 27 to 44 s each on 8 vCPUs (AMD EPYC).", "rev-vdW-DF2 single point in our DFT code, with a search for lower electronic states, 4 runs (158 to 166 atoms): 108 to 129 s each on 16 vCPUs (AMD EPYC, Intel Xeon).", "RPBE single point in our DFT code, with a search for lower electronic states, 4 runs (158 to 166 atoms): 70 to 107 s each on 16 vCPUs (AMD EPYC).", "HSE06-D3(BJ) single point in our DFT code, with a search for lower electronic states, 3 runs (158 to 162 atoms): 21 to 29 s each on one H200.", "ωB97M-V single point in our DFT code, with a search for lower electronic states, 4 runs (158 to 166 atoms): 70 to 86 s each on one H200.", "r²SCAN+rVV10 force constants by finite differences in our DFT code, 7 runs (158 to 166 atoms): 319 to 1,601 s each on 16 vCPUs (AMD EPYC).", "r²SCAN+rVV10 force constants by finite differences in our DFT code, 3 runs (4 to 8 atoms): 43 to 83 s each on 8 vCPUs (AMD EPYC).", "HSE06-D3(BJ) single point in our DFT code, with a search for lower electronic states (166 atoms): 30 s on one H100.", "rev-vdW-DF2 single points on 3 structures in our DFT code, with a search for lower electronic states (166 atoms): 268 s on 16 vCPUs (AMD EPYC).", "RPBE single points on 3 structures in our DFT code, with a search for lower electronic states (166 atoms): 358 s on 16 vCPUs (AMD EPYC).", "HSE06-D3(BJ) single points on 3 structures in our DFT code, with a search for lower electronic states (166 atoms): 68 s on one H200.", "ωB97M-V single points on 3 structures in our DFT code, with a search for lower electronic states (166 atoms): 256 s on one H200.", "single points of a molecule or a capped cluster in HSE06-D3(BJ), ωB97M-V, r²SCAN+rVV10, in a triple-zeta basis, in our DFT code, 6 runs (4 to 29 atoms): 3 to 56 s each on 8 vCPUs (AMD EPYC).", "CCSD(T) of a molecule or a capped cluster in a triple-zeta basis, with MP2 in a quadruple-zeta one, in our DFT code, 4 runs (21 to 29 atoms): 115 to 299 s each on 32 vCPUs (AMD EPYC).", "CCSD(T) of a molecule or a capped cluster in a triple-zeta basis, with MP2 in a quadruple-zeta one, in our DFT code, 2 runs (4 to 8 atoms): 4 to 5 s each on 8 vCPUs (AMD EPYC)."]}